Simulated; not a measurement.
{"formula": "Cs2RbGe2Br7", "space_group": "C2/m", "property": "point defect", "of": {"defect": "Rb on Cs's site"}, "method": {"name": "r²SCAN+rVV10 supercell at one k-point, searched from several starting structures in PBEsol, corrected for its size, and set against HSE06's band edges", "program": "VASP 6.6.1, with our DFT code for the band edges and the permittivity, and pydefect 0.10.1 for the correction"}, "notes": ["Charges from +2 to −2 were calculated, in a supercell of 48 atoms whose images lie 11.0 Å apart. There, at one mean-value k-point, away from Γ, VASP relaxed 15 defect structures with PBEsol, and then, with r²SCAN+rVV10, the best at each charge that the defect held. A relaxation stops, often at its first step in the second functional, once it is predicted to gain under 4 meV more in the first or 8 meV in the second, and that gain is counted. One that runs out of steps may have up to 50 meV left. The size correction (after Kumagai and Oba) uses a static permittivity of 19 to 29 by axis.", "An electron that might trap itself beside it wasn't sought. Only the nearest neighbours are listed, so longer bonds may be left out.", "The remaining notes are on the crystal's structure and ground state.", "The gap of a halide in r²SCAN+rVV10 is typically 25 to 35% too narrow, by our tests."], "caution": "Some of these results are doubtful; see the notes after them.", "structure": {"cell": {"a": 7.816, "b": 7.761, "c": 14.751, "beta": 104.49}, "sites": [["Cs", "4i", 0.179, 0, 0.3608], ["Rb", "2a", 0, 0, 0], ["Ge", "4i", 0.388, 0, 0.8049], ["Br", "2b", 0, 0.5, 0], ["Br", "4i", 0.3012, 0, 0.611], ["Br", "8j", 0.1673, 0.2425, 0.8144]], "relaxed_in": "r²SCAN+rVV10", "starting_structure": "a calculated one from the Alexandria database"}, "values": {"host_band_gap_eV": 1.77, "stable_charges": [0], "transition_levels": [], "formation_energy_with_fermi_level_at_valence_band_top_eV": {"0": 0.12}, "formation_energy_with_fermi_level_in_mid_gap_eV": 0.12, "growth_for_these_energies": {"chemical_potentials_from_elements_at_0_K_eV": {"Rb": -2.93, "Cs": -3.08}, "in_equilibrium_with": ["the phases into which the crystal would decompose, in its place", "elemental Ge", "solid RbBr from the Materials Project", "solid CsGeBr₃ from the Materials Project", "solid CsBr from the Materials Project"]}}, "ground_state": {"method": "r²SCAN+rVV10", "program": "our DFT code", "energy_above_hull_meV_per_atom": 22, "magnetic_order": "none"}, "notes_on_the_results": {"notes": ["Aligned by the mean electrostatic potential, HSE06's valence-band top lies 0.18 eV below r²SCAN+rVV10's, and its conduction-band bottom 0.19 eV above r²SCAN+rVV10's, whose gap is 1.40 eV with the supercell's settings. Unless it is said below, a deep level stays put while those edges move, so its depth changes by that edge's shift.", "The defect is neutral at every Fermi level, with no level in the gap.", "At a charge of 0, it has 9 Br at 3.58 to 3.95 Å, where Cs had 9 Br at 3.57 to 3.98 Å.", "By these energies the crystal can't form from Br₂ at 1000 K and 1 bar (−1.08 eV for Br), so, of the growths that its competing phases allow, the one that needs the least of that gas is taken, whether or not it is the best. These energies put the crystal 23 meV per atom above its competing phases of other formulas, which is within the functional's error, so it is taken as level with them, which narrows the chemical potentials' range or fixes them."], "on_the_method": {"known_error": "This sort of defect wasn't checked systematically, but donors' levels deeper than 0.1 eV were 0.4 eV from measured ones on average, and anion vacancies' 0.6 eV; formation energies were 0.5 eV off for Schottky and Frenkel pairs, nearly all in halides, and a like calculation of neutral oxygen vacancies was 0.8 eV off."}}, "run_times": {"this_property": ["Our DFT code, r²SCAN single point, 2 runs (12 atoms): 13 s (24 k-points) and 27 s (96 k-points) on 4 vCPUs (Intel Xeon).", "Our DFT code, r²SCAN single point with band energies (12 atoms, 24 k-points, bands at 78 k-points): 15 s on 16 vCPUs (Intel Xeon).", "Our DFT code, r²SCAN single point with band energies, 3 runs (12 atoms): from 19 s (48 k-points, bands at 4 k-points) to 24 s (24 k-points, bands at 30 k-points) on 4 vCPUs (Intel Xeon), summing to 66 s.", "Our DFT code, HSE06 single point (12 atoms, 48 k-points): 2.2 min on 32 vCPUs (Intel Xeon).", "Our DFT code, r²SCAN DFPT Γ-point phonons, permittivity and Born charges with their ground state (12 atoms, 72 k-points, 432-point k-mesh for the density and further k-points of its own for the field's response): 6.2 min on 16 vCPUs (Intel Xeon).", "Our DFT code, r²SCAN DFPT Γ-point phonons with their ground state (12 atoms, 243 k-points): 2.9 min on 16 vCPUs (Intel Xeon).", "pydefect, finite-size charge corrections, 14 runs: 2 to 3 s each on 4 vCPUs (AMD EPYC), summing to 30 s.", "Its runs, timed or not, include those on the perfect crystal, and any on an element, but not those behind its hull of competing phases."]}}